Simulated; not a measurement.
{"formula": "Mg2CuAgBi2", "space_group": "Pm", "property": "plasma frequency and Fermi velocity", "method": {"name": "r²SCAN", "program": "The DFT code and BoltzTraP2 26.3.1", "known_error": "In our tests on 28 metals, its plasma frequencies missed the measured ones by 13% in the median and were mostly too high, most of all in the magnets Fe and FeSn, at 1.7 and 2.6 times the measured."}, "notes": ["BoltzTraP2 interpolated the bands from 2101 irreducible k-points. The sums over the Fermi surface are at 300 K, without spin–orbit coupling. The plasma frequency is Drude's, unscreened. All electrons are taken to have one mean free path λ, which isn't calculated. Correlations that make electrons heavier are left out."], "structure": {"cell": {"a": 8.005, "b": 4.599, "c": 15.295, "beta": 99.67}, "sites": [["Mg", "1a", 0, 0, 0], ["Mg", "1a", 0.2441, 0, 0.7511], ["Mg", "1a", 0.4888, 0, 0.501], ["Mg", "1a", 0.7444, 0, 0.2443], ["Mg", "1b", -0.0026, 0.5, 0.5018], ["Mg", "1b", 0.2424, 0.5, 0.2427], ["Mg", "1b", 0.4987, 0.5, 0.001], ["Mg", "1b", 0.7568, 0.5, 0.755], ["Cu", "1a", 0.1804, 0, 0.5648], ["Cu", "1a", 0.6864, 0, 0.0606], ["Cu", "1a", 0.9401, 0, 0.8158], ["Cu", "1b", 0.1837, 0.5, 0.0592], ["Ag", "1a", 0.4285, 0, 0.3084], ["Ag", "1b", 0.4358, 0.5, 0.8133], ["Ag", "1b", 0.6832, 0.5, 0.5661], ["Ag", "1b", 0.9347, 0.5, 0.3096], ["Bi", "1a", 0.1221, 0, 0.3827], ["Bi", "1a", 0.3699, 0, 0.116], ["Bi", "1a", 0.6377, 0, 0.879], ["Bi", "1a", 0.884, 0, 0.6329], ["Bi", "1b", 0.1147, 0.5, 0.8775], ["Bi", "1b", 0.3563, 0.5, 0.622], ["Bi", "1b", 0.6205, 0.5, 0.3749], ["Bi", "1b", 0.8702, 0.5, 0.1173]], "relaxed_in": "r²SCAN", "starting_structure": "a calculated one from the Open Quantum Materials Database"}, "values": {"plasma_frequency_eV": 2.76, "rms_fermi_velocity_1e5_m_per_s": 6.59, "resistivity_times_mean_free_path_1e-16_ohm_m2": 44.6, "lowest_plasma_frequency_eV": 2.67, "highest_plasma_frequency_eV": 2.88, "resistivity_times_mean_free_path_along_best_axis_1e-16_ohm_m2": 40.6, "resistivity_times_mean_free_path_along_worst_axis_1e-16_ohm_m2": 48.8}, "ground_state": {"method": "r²SCAN", "program": "dft", "energy_above_hull_meV_per_atom": 40, "magnetic_order": "none"}, "notes_on_the_results": {"notes": ["The plasma frequency is 2.88 eV normal to the bc plane, 2.72 along b and 2.67 along c, with a root mean square of 2.76. On their own k-mesh, these sums have 0.15 states per eV and atom at the Fermi level.", "The resistivity times λ is 40.6 × 10⁻¹⁶ Ω m² at 3° from the normal to the bc plane, 45.2 along b and 48.8 at 3° from c, with a harmonic mean of 44.6."]}, "run_times": {"this_property": ["r²SCAN single point with band energies, 13 runs (24 atoms, 80 k-points): from 1.7 min (bands at 46 k-points) to 6.8 min (bands at 320 k-points) on 16 vCPUs, summing to 59 min.", "BoltzTraP2, band interpolation and Boltzmann transport, 5 runs (24 atoms, 9 bands): from 4 s (46 irreducible k-points) to 24 s (2,101 irreducible k-points) on 4 vCPUs (AMD EPYC), summing to 43 s.", "Together these used 16 vCPU-hours."]}}